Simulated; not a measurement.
{"formula": "SrPuO2(TeO3)2", "space_group": "C2/m", "property": "electric field gradients and quadrupole couplings", "method": {"name": "r²SCAN+rVV10", "program": "dft", "known_error": "In our tests on 74 crystals, none a known magnet or with a U, 83 quadrupole couplings lay typically 10% from the measured ones, but small ones can be far off, and in four salts with nearly degenerate d orbitals Fe's Mössbauer splittings were mostly 1.6 to 3 times too large."}, "notes": ["The gradients are for atoms at rest. Vzz is the tensor's principal value of largest size. A coupling is the size of eQVzz/h, for the isotope's tabulated quadrupole moment Q (Stone, IAEA, INDC(NDS)-0833, 2021). A site's number counts its element's sites in the structure's order.", "Spin–orbit coupling is left out, which can move the gradients at and beside Pu and Te. In our tests it moved some heavy elements' by next to nothing, and Bi's in Bi₂Se₃ by over half.", "The gradients are those of the magnetic state, whose order, uneven filling of the orbitals or slight distortion can give a site a gradient or an asymmetry that the structure's symmetry forbids. Where it makes a site's atoms differ, the largest is given. An NQR line leaves out the hyperfine field of that order, which would split it.", "The remaining notes are on the crystal's structure and ground state.", "A partly filled 5f shell has several states in r²SCAN, and a calculation can end in one that is up to 0.1 eV per atom above the lowest, with another gap and another ranking of the magnetic orders.", "r²SCAN puts the filled 5f levels of plutonium too high and the empty ones too low, so the real gap may be much wider than r²SCAN's, as it was by 1.5 to 2 eV in our tests of three dioxides.", "With spin–orbit coupling a gap in r²SCAN+rVV10 is usually too narrow, so it needn't be nearer the real one than the gap without.", "r²SCAN+rVV10 can choose the wrong magnetic order, or give one to a crystal that really has none."], "caution": "The crystal's structure or ground state is in some doubt; see the notes after the results.", "values": {"sites": {"Sr": {"Vzz_1e21_V_per_m2": 10.4, "asymmetry": 0.77, "isotope": "87Sr", "quadrupole_coupling_size_MHz": 76.7, "highest_NQR_line_MHz": 12.1}, "Pu": {"Vzz_1e21_V_per_m2": null}, "Te": {"Vzz_1e21_V_per_m2": -48.7, "asymmetry": 0.28}, "O1": {"Vzz_1e21_V_per_m2": 10.4, "asymmetry": 0.31, "Vzz_axis": "towards a neighbouring Te", "isotope": "17O", "quadrupole_coupling_size_MHz": 6.41, "highest_NQR_line_MHz": 1.89}, "O2": {"Vzz_1e21_V_per_m2": 3.06, "asymmetry": 0.37, "Vzz_axis": "towards a neighbouring Pu", "isotope": "17O", "quadrupole_coupling_size_MHz": 1.89, "highest_NQR_line_MHz": 0.553}, "O3": {"Vzz_1e21_V_per_m2": 9.22, "asymmetry": 0.08, "Vzz_axis": "towards a neighbouring Te", "isotope": "17O", "quadrupole_coupling_size_MHz": 5.71, "highest_NQR_line_MHz": 1.71}}}, "structure": {"cell": {"a": 13.19, "b": 5.745, "c": 5.389, "beta": 110.64}, "sites": [["Sr", "2a", 0, 0, 0], ["Pu", "2d", 0, 0.5, 0.5], ["Te", "4i", 0.2101, 0, 0.7215], ["O", "4i", 0.1768, 0, 0.3606], ["O", "4i", 0.4303, 0, 0.7284], ["O", "8j", 0.1102, 0.2283, 0.7536]], "relaxed_in": "r²SCAN+rVV10", "starting_structure": "a calculated one from the Alexandria database"}, "ground_state": {"method": "r²SCAN+rVV10", "program": "dft", "energy_above_hull_meV_per_atom": 106, "magnetic_order": "ferromagnetic", "kind_of_order_is_decided_in_this_method": false}, "notes_on_the_results": {"notes": ["In 10²¹ V/m², Vzz comes out as +130 (asymmetry 0.08) at Pu. That isn't given as a value, since the f shell may be partly filled, and this calculation can't be relied on for which of its orbitals are filled.", "By Löwdin's projections, O1's p orbital along the axis of Vzz holds 1.47 electrons, and the two across it 1.78 each on average; O2's p orbital along the axis of Vzz holds 1.44 electrons, and the two across it 1.53 each on average; O3's p orbital along the axis of Vzz holds 1.47 electrons, and the two across it 1.74 each on average. These counts move charge from anions to cations, so they compare only between sites with like neighbours, and to about 0.03 electron. In our tests such counts followed large changes of a gradient, but not always those of about 10%.", "The remaining notes are on the crystal's structure and ground state.", "The ground state's moments on plutonium are the spins alone, without the orbital moments that spin–orbit coupling brings. The real moments on plutonium, and their order, may be quite different, or they may vanish.", "The magnetic order is undecided, since the lowest states are too close to rank with confidence."]}, "run_times": {"this_property": ["r²SCAN+rVV10 single point with electric field gradients (12 atoms, 240 k-points, spin-polarised): 77 s on 16 vCPUs (Intel Xeon).", "r²SCAN+rVV10 single point (12 atoms, 240 k-points, spin-polarised): 54 s on 16 vCPUs (Intel Xeon).", "Together these used 35 vCPU-minutes."]}}